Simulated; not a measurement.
{"formula": "Cs2AgAuCl6", "space_group": "I4/mmm", "property": "infrared spectrum", "method": {"name": "r²SCAN+rVV10, from the harmonic vibrations at Γ and the Born charges, with the response to a field in r²SCAN", "program": "dft", "known_error": "In our tests of r²SCAN on 200 measured infrared and Raman lines of 41 crystals, half of the frequencies were within 1.6% and nine in ten within 7%, soft ones worst, but no intensity was compared with a measurement."}, "notes": ["By symmetry, the optical modes are 2A1g + 2B1g + B2g + 3Eg, seen in Raman spectra alone; 4A2u + 5Eu, seen in infrared spectra alone; and A2g + B1u, seen in neither.", "Only a few kinds of bond are examined in naming a mode's motion, so it may also stretch others.", "The lines are at their harmonic, transverse frequencies. Stability away from Γ wasn't calculated. Intensities are areas, averaged over directions and for a mole of the formula as it's written. A relative one has the largest as 100, and is null where symmetry forbids the line. Brackets give the direction of the field that is absorbed. Only the main shares of the kinetic energy are given.", "The values leave out spin–orbit coupling.", "The remaining notes are on the crystal's structure and ground state.", "r²SCAN+rVV10 puts Cu's and Ag's filled d levels too high, so such a compound's gap is typically 1 to 2 eV too narrow, and can close."], "caution": "Some of these results are doubtful; see the notes after them.", "values": {"infrared_active_lines": 9, "strongest_line_cm-1": 110, "its_intensity_km_per_mol": 218, "total_intensity_km_per_mol": 713, "highest_polar_longitudinal_frequency_cm-1": 328, "lines": [{"frequency_cm-1": 46, "symmetry": "B1g", "relative_intensity": null, "raman_active": true, "kinetic_energy": "Cs 99%"}, {"frequency_cm-1": 47, "symmetry": "Eg", "relative_intensity": null, "raman_active": true, "kinetic_energy": "Cs 91%"}, {"frequency_cm-1": 50, "symmetry": "A2g", "relative_intensity": null, "raman_active": false, "kinetic_energy": "Cl 100%"}, {"frequency_cm-1": 52, "symmetry": "Eu (⊥ c)", "relative_intensity": 10, "raman_active": false, "kinetic_energy": "Cs 60%, Au 18%"}, {"frequency_cm-1": 52, "symmetry": "A2u (∥ c)", "relative_intensity": 13, "raman_active": false, "kinetic_energy": "Cs 64%, Au 18%"}, {"frequency_cm-1": 61, "symmetry": "Eg", "relative_intensity": null, "raman_active": true, "kinetic_energy": "Cl 98%"}, {"frequency_cm-1": 86, "symmetry": "A2u (∥ c)", "relative_intensity": 2, "raman_active": false, "kinetic_energy": "Ag 41%, Au 37%, Cl 22%"}, {"frequency_cm-1": 87, "symmetry": "Eu (⊥ c)", "relative_intensity": 18, "raman_active": false, "kinetic_energy": "Ag 63%, Cl 22%, Au 15%"}, {"frequency_cm-1": 103, "symmetry": "B1u", "relative_intensity": null, "raman_active": false, "kinetic_energy": "Cl 100%"}, {"frequency_cm-1": 110, "symmetry": "Eu (⊥ c)", "relative_intensity": 100, "raman_active": false, "kinetic_energy": "Cl 85%"}, {"frequency_cm-1": 111, "symmetry": "Eg", "relative_intensity": null, "raman_active": true, "kinetic_energy": "Cl 93%"}, {"frequency_cm-1": 127, "symmetry": "A2u (∥ c)", "relative_intensity": 19, "raman_active": false, "kinetic_energy": "Cl 76%, Au 20%"}, {"frequency_cm-1": 154, "symmetry": "B1g", "relative_intensity": null, "raman_active": true, "kinetic_energy": "Cl 99%"}, {"frequency_cm-1": 155, "symmetry": "Eu (⊥ c)", "relative_intensity": 9, "raman_active": false, "kinetic_energy": "Cl 78%, Au 20%"}, {"frequency_cm-1": 226, "symmetry": "A1g", "relative_intensity": null, "raman_active": true, "kinetic_energy": "Cl 100%", "motion": "stretches Ag–Cl"}, {"frequency_cm-1": 247, "symmetry": "B2g", "relative_intensity": null, "raman_active": true, "kinetic_energy": "Cl 100%", "motion": "stretches Au–Cl and Ag–Cl"}, {"frequency_cm-1": 292, "symmetry": "A1g", "relative_intensity": null, "raman_active": true, "kinetic_energy": "Cl 100%", "motion": "stretches Au–Cl and Ag–Cl"}, {"frequency_cm-1": 294, "symmetry": "A2u (∥ c)", "relative_intensity": 68, "raman_active": false, "kinetic_energy": "Cl 66%, Ag 34%", "motion": "stretches Ag–Cl"}, {"frequency_cm-1": 325, "symmetry": "Eu (⊥ c)", "relative_intensity": 89, "raman_active": false, "kinetic_energy": "Cl 79%, Au 21%", "motion": "stretches Au–Cl"}]}, "structure": {"cell": {"a": 7.199, "c": 10.977}, "sites": [["Cs", "4d", 0, 0.5, 0.25], ["Ag", "2a", 0, 0, 0], ["Au", "2b", 0, 0, 0.5], ["Cl", "4e", 0, 0, 0.2188], ["Cl", "8h", 0.2698, 0.2698, 0]], "relaxed_in": "r²SCAN+rVV10", "starting_structure": "a measured one from the Crystallography Open Database"}, "ground_state": {"method": "r²SCAN+rVV10", "program": "dft", "energy_above_hull_meV_per_atom": 0, "magnetic_order": "none"}, "notes_on_the_results": {"notes": ["The second strongest line, at 325 cm⁻¹, is 89% as strong as the strongest, so a small error could make them change places.", "The Born charges, as means over directions and each element's atoms, are 1.36 for Cs, 0.24 for Ag, 2.25 for Au and −0.87 for Cl. A line's dipole needn't follow from the mean Born charges, since their principal values run from −0.45 to 1.62 for Ag, from 0.98 to 2.89 for Au and from −1.59 to −0.09 for Cl.", "The remaining notes are on the crystal's structure and ground state.", "Its volume ends 5% smaller than in the measured structure from which it began, which is beyond the usual error.", "Learned potentials relaxed some other structures of this formula and put them higher, and DFT didn't calculate them, so one may still be lower."]}, "run_times": {"this_property": ["r²SCAN+rVV10 finite-difference Γ-point phonons with their ground state (10 atoms, 128 k-points): 56 s on 16 vCPUs (AMD EPYC).", "r²SCAN DFPT permittivity and Born charges with their ground state (10 atoms, 128 k-points, 432-point k-mesh for the density and further k-points of its own for the field's response): 51 s on 16 vCPUs (AMD EPYC).", "Together these used 29 vCPU-minutes."]}}